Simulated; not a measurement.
{"material": "amorphous SiO₂/largely crystalline HfO₂ with an oxide layer of 75% Sr and 25% Pr", "family": "dipole layers between amorphous silica and largely crystalline hafnia", "design": {"dopant": "Sr", "codopant": "Pr", "share": 25}, "added_cations_1e14_per_cm2": {"Pr": 1.81, "Sr": 5.44}, "method": "Learned potentials made this structure. NEP89 quenched the two films, and PET-MAD relaxed them, and then, with every mass set to 25 u, melted the middle of the stack at 5000 K, held it at 3200 K for 4.5 ps, cooled it to 1400 K in 9 ps and then to 100 K, and relaxed it. r²SCAN in our DFT code at 500 eV (PAW, Γ point, dipole correction) then relaxed it for up to 12 steps, towards 0.12 eV/Å. Atoms tagged 0 stayed where the potentials put them, and those tagged 2 moved as one body. The undoped stacks' and crystalline oxides' values were calculated beforehand in our DFT code, with the same PAW files. A threshold shift is the vacuum step of a blank, which is the same stack with a layer of HfO₂, less this stack's. The learned potential is poor for open 4f shells, so it melted La in place of Pr, and only the DFT relaxation tells the two apart. There Pr is trivalent, with its 4f electrons held in the core, so their levels are left out of the gap.", "check_against_measurements": "This method missed its check: for six elements, differences between mean shifts were 0.32 V off, where 0.25 was allowed and predicting no change gives 0.44. That supports a large change's direction, and not its size. The other quantities are unchecked. No measured shift was compared for Pr. Measured with Sr alone, in other stacks: the most negative of five caps of unknown dose (Kirsch et al., Applied Physics Letters, 2008), whose shifts were 0.25 to 0.6 V in size (Sivasubramani et al., VLSI Symposium 2007).", "limits": "There is no silicon channel, gate metal or fixed charge, and the layer was put at the interface by hand. The potentials have no explicit long-range electrostatics. PET-MAD's energies favour large dipoles more than r²SCAN's do, so it probably exaggerates differences between layers. The slab's free faces can set its gap. The melt's height is fixed by an assumed volume for each oxide, which the added thickness mostly repeats.", "note": "This is one small glass. Its step scatters from glass to glass by 0.6 to 1.2 V, depending on the layer, so only the mean of many is a prediction. A state's shares are as our DFT code divides it among the atoms, and another division would give other shares.", "caution": "Some of these results are doubtful; see the notes after them.", "zero_of_the_shifts": "The blank only adds HfO₂ to HfO₂, which should shift nothing, yet its vacuum step lies 0.26 ± 0.05 V from that of the stack with no layer, for an unknown cause. So the zero of these shifts is unsure by about that much, and those from the blank were mostly more negative than the measured ones.", "threshold_shift_of_all_cells_V": {"mean": -0.888, "standard_error": 0.077, "cells": 127, "mean_from_the_stack_with_no_layer": -0.621}, "r2SCAN": {"vacuum_step_hafnia_less_silica_eV": -0.041, "slab_gap_eV": 3.79, "highest_filled_state_shares": {"O": 0.95, "Si": 0.0, "Hf": 0.04, "Sr": 0.0, "Pr": 0.01}, "lowest_empty_state_shares": {"O": 0.63, "Si": 0.15, "Hf": 0.02, "Sr": 0.19, "Pr": 0.01}, "threshold_shift_V": -1.634, "largest_force_left_eV_per_angstrom": 0.267, "dopants": {"Pr": {"effective_coordination_number": 6.52, "oxygen_bond_angstrom": 2.429, "share_of_its_oxygens_on_Si": 0.43, "share_of_its_oxygens_on_Hf": 0.64}, "Sr": {"effective_coordination_number": 4.64, "oxygen_bond_angstrom": 2.486, "share_of_its_oxygens_on_Si": 0.76, "share_of_its_oxygens_on_Hf": 0.29}}, "Si_O_Si_bridges": 41, "oxygens_on_one_Si": 13, "O_O_bonds": 0}, "structure_from_the_learned_potentials": {"cell_angstrom": [10.5, 10.5, 29.0], "elements": "O O O Si O O O Si Si Si O O O O Si O O O O O O O O O O Si Si O O O Si Si O Si O O Si O O O Si Si Si O Si O O Si O O O O O O O O Si O Si O O Si Si O Si O Si Si O Si O O O Hf O O Hf O O Hf O O O Hf O O Hf Hf Hf O O Hf Hf O O O Hf Hf O O O O O O O Hf O Hf Hf Hf O O O O O O O Hf O O Hf O O Hf O Hf O O O Hf Hf O Hf O O O O O O O O Hf Hf O O O O Sr Pr O Sr Sr Pr Sr O O Sr O Sr O O", "tags": "10011101101011011000001010011010111000100000101001110010001011000011011122122111111212222111221121222212211112121222111122112111111121211222212111111111111111111", "positions_angstrom": [[7.439, 2.019, 12.719], [8.244, 7.063, 5.063], [1.873, 1.411, 6.882], [2.035, 2.967, 11.027], [1.006, 9.598, 11.711], [3.452, 3.833, 10.494], [1.326, 9.439, 7.151], [6.621, 6.044, 10.57], [10.061, 2.757, 9.527], [7.905, 9.722, 8.359], [0.978, 10.186, 15.214], [9.821, 8.393, 6.341], [9.111, 8.314, 11.21], [9.392, 3.67, 13.162], [4.308, 3.884, 6.272], [9.725, 9.016, 13.602], [9.914, 1.114, 13.416], [9.495, 9.501, 8.688], [7.973, 9.884, 5.148], [5.726, 4.216, 5.548], [7.394, 2.097, 5.416], [3.8, 10.243, 7.377], [8.895, 10.263, 15.653], [7.485, 3.846, 7.465], [7.431, 5.946, 9.157], [7.238, 3.66, 5.852], [0.405, 1.994, 6.632], [1.036, 3.355, 9.821], [7.36, 5.259, 11.722], [1.698, 5.361, 7.618], [4.029, 6.25, 13.981], [2.68, 9.256, 7.999], [5.884, 2.942, 9.947], [10.441, 8.464, 12.24], [9.497, 2.059, 10.888], [7.784, 0.582, 7.478], [1.443, 4.853, 6.088], [3.001, 4.612, 5.577], [2.203, 1.388, 11.021], [8.394, 4.509, 5.073], [8.338, 4.94, 8.323], [3.43, 1.327, 7.272], [1.965, 6.646, 8.558], [0.536, 7.417, 8.614], [7.561, 8.83, 11.178], [4.382, 4.26, 7.875], [9.239, 4.156, 9.385], [0.031, 8.687, 7.744], [7.431, 8.528, 7.32], [2.502, 9.681, 9.566], [3.662, 10.095, 12.048], [7.06, 9.627, 12.441], [0.649, 3.451, 5.995], [0.347, 5.81, 5.284], [7.237, 9.817, 9.824], [4.195, 2.248, 6.184], [9.213, 5.822, 5.6], [9.158, 5.789, 7.226], [10.04, 10.37, 14.499], [9.852, 1.128, 5.752], [2.408, 6.184, 10.04], [2.378, 10.246, 11.112], [8.248, 0.815, 5.924], [3.086, 7.684, 7.939], [8.273, 8.459, 5.905], [10.147, 2.132, 8.027], [3.624, 5.535, 10.881], [4.576, 3.274, 9.183], [3.798, 1.894, 8.744], [9.023, 2.196, 12.554], [1.666, 3.704, 12.354], [6.549, 7.618, 10.891], [9.187, 1.051, 21.661], [5.263, 9.888, 22.362], [7.008, 5.116, 18.51], [3.989, 2.745, 23.559], [5.462, 6.208, 22.049], [1.693, 9.525, 19.91], [9.532, 7.933, 21.261], [0.415, 2.727, 17.694], [7.042, 9.434, 20.594], [5.62, 6.326, 14.166], [1.45, 4.477, 18.325], [2.883, 7.771, 23.306], [5.394, 9.654, 15.755], [1.095, 4.421, 21.866], [5.356, 2.675, 22.019], [7.816, 1.008, 23.197], [0.425, 6.417, 21.849], [9.427, 4.352, 17.702], [10.134, 2.488, 15.966], [5.49, 6.257, 18.247], [2.642, 4.424, 23.169], [3.444, 9.726, 23.754], [8.977, 3.747, 21.4], [4.666, 6.34, 19.954], [0.024, 2.619, 22.126], [7.74, 0.804, 19.804], [6.062, 8.156, 22.851], [6.911, 5.996, 23.546], [3.849, 4.328, 21.523], [6.377, 4.394, 21.642], [7.262, 6.818, 21.005], [8.777, 9.529, 23.159], [1.188, 8.366, 22.396], [2.732, 6.424, 16.44], [1.6, 7.452, 17.977], [5.3, 9.659, 17.699], [8.336, 4.008, 19.433], [8.038, 7.63, 22.721], [6.938, 0.263, 18.089], [9.185, 2.678, 23.679], [5.626, 2.89, 15.886], [1.512, 2.754, 23.731], [1.613, 6.179, 23.61], [1.167, 0.762, 22.191], [2.289, 2.858, 16.312], [10.49, 6.017, 18.077], [9.771, 5.71, 19.945], [4.015, 7.795, 17.678], [10.274, 9.858, 21.598], [3.916, 7.798, 21.648], [4.065, 5.1, 17.324], [2.375, 4.174, 20.04], [6.2, 0.065, 23.937], [8.107, 8.042, 19.597], [6.862, 2.612, 19.829], [1.335, 0.966, 18.127], [9.315, 7.658, 17.936], [3.002, 7.941, 19.618], [4.079, 2.92, 17.081], [1.352, 2.47, 20.327], [7.949, 4.322, 23.044], [9.392, 9.869, 19.645], [6.48, 0.947, 21.632], [1.956, 6.317, 20.419], [4.218, 9.685, 19.58], [6.71, 2.76, 23.527], [9.341, 6.054, 23.057], [3.866, 0.949, 21.683], [4.068, 6.036, 23.568], [2.863, 0.806, 19.431], [2.742, 1.144, 23.33], [3.677, 2.836, 19.19], [3.637, 6.007, 12.387], [3.303, 7.521, 14.776], [3.235, 5.074, 14.787], [7.167, 8.582, 14.607], [0.208, 9.536, 17.558], [9.173, 2.098, 18.791], [3.3, 9.933, 14.512], [7.765, 1.806, 16.405], [1.003, 3.895, 14.604], [6.728, 4.148, 13.758], [0.867, 5.823, 16.078], [3.998, 0.839, 17.642], [5.821, 0.91, 11.295], [6.584, 7.991, 18.179], [9.864, 5.369, 11.493], [5.062, 5.69, 10.207], [0.562, 7.039, 12.455]]}, "structure_after_r2SCAN": {"cell_angstrom": [10.5, 10.5, 29.0], "elements": "O O O Si O O O Si Si Si O O O O Si O O O O O O O O O O Si Si O O O Si Si O Si O O Si O O O Si Si Si O Si O O Si O O O O O O O O Si O Si O O Si Si O Si O Si Si O Si O O O Hf O O Hf O O Hf O O O Hf O O Hf Hf Hf O O Hf Hf O O O Hf Hf O O O O O O O Hf O Hf Hf Hf O O O O O O O Hf O O Hf O O Hf O Hf O O O Hf Hf O Hf O O O O O O O O Hf Hf O O O O Sr Pr O Sr Sr Pr Sr O O Sr O Sr O O", "tags": "10011101101011011000001010011010111000100000101001110010001011000011011122122111111212222111221121222212211112121222111122112111111121211222212111111111111111111", "positions_angstrom": [[7.619, 2.346, 12.938], [8.244, 7.063, 5.063], [1.873, 1.411, 6.882], [2.106, 2.945, 11.072], [1.229, 9.463, 11.785], [3.488, 3.87, 10.404], [1.326, 9.439, 7.151], [6.564, 6.145, 10.524], [10.059, 2.759, 9.535], [7.905, 9.722, 8.359], [1.086, 10.576, 15.058], [9.821, 8.393, 6.341], [9.209, 8.372, 11.255], [9.718, 3.921, 12.534], [4.308, 3.884, 6.272], [9.866, 9.198, 13.617], [10.084, 1.305, 13.147], [9.495, 9.501, 8.688], [7.973, 9.884, 5.148], [5.726, 4.216, 5.548], [7.394, 2.097, 5.416], [3.8, 10.243, 7.377], [9.012, 10.721, 15.452], [7.485, 3.846, 7.465], [7.516, 6.003, 9.186], [7.238, 3.66, 5.852], [0.405, 1.994, 6.632], [0.979, 3.405, 9.998], [7.229, 5.313, 11.681], [1.698, 5.361, 7.618], [4.097, 6.649, 13.836], [2.68, 9.256, 7.999], [5.928, 2.965, 9.888], [10.538, 8.477, 12.331], [9.311, 1.979, 10.739], [7.784, 0.582, 7.478], [1.443, 4.853, 6.088], [3.001, 4.612, 5.577], [2.072, 1.356, 10.903], [8.394, 4.509, 5.073], [8.338, 4.94, 8.323], [3.43, 1.327, 7.272], [1.965, 6.646, 8.558], [0.536, 7.417, 8.614], [7.645, 8.923, 11.214], [4.382, 4.26, 7.875], [9.276, 4.172, 9.338], [0.031, 8.687, 7.744], [7.431, 8.528, 7.32], [2.486, 9.645, 9.552], [3.831, 10.302, 11.884], [7.22, 9.744, 12.484], [0.649, 3.451, 5.995], [0.347, 5.81, 5.284], [7.289, 9.865, 9.84], [4.195, 2.248, 6.184], [9.213, 5.822, 5.6], [9.158, 5.789, 7.226], [10.165, 10.67, 14.314], [9.852, 1.128, 5.752], [2.375, 6.184, 10.046], [2.466, 10.269, 11.063], [8.248, 0.815, 5.924], [3.086, 7.684, 7.939], [8.273, 8.459, 5.905], [10.147, 2.132, 8.027], [3.664, 5.571, 10.81], [4.591, 3.264, 9.167], [3.798, 1.894, 8.744], [9.142, 2.419, 12.402], [2.163, 3.565, 12.498], [6.637, 7.705, 10.897], [9.084, 1.789, 21.209], [5.161, 10.626, 21.91], [6.858, 5.885, 18.054], [3.887, 3.483, 23.107], [5.36, 6.946, 21.597], [1.537, 10.242, 19.459], [9.424, 8.684, 20.802], [0.147, 3.466, 17.132], [6.881, 10.15, 20.11], [5.665, 6.74, 14.169], [1.175, 5.137, 17.94], [2.78, 8.508, 22.854], [5.518, 10.428, 15.387], [0.992, 5.159, 21.414], [5.254, 3.413, 21.567], [7.714, 1.746, 22.745], [0.323, 7.155, 21.397], [9.188, 5.094, 17.224], [9.794, 3.305, 15.394], [5.342, 6.994, 17.78], [2.54, 5.162, 22.717], [3.341, 10.463, 23.302], [8.869, 4.481, 20.935], [4.605, 7.144, 19.505], [-0.078, 3.357, 21.674], [7.607, 1.557, 19.383], [5.96, 8.894, 22.399], [6.809, 6.734, 23.094], [3.746, 5.066, 21.072], [6.275, 5.132, 21.19], [7.165, 7.549, 20.558], [8.674, 10.267, 22.708], [1.086, 9.104, 21.944], [2.562, 7.093, 16.114], [1.452, 8.097, 17.638], [5.145, 10.418, 17.333], [8.142, 4.719, 18.995], [7.935, 8.368, 22.269], [6.75, 1.023, 17.7], [9.083, 3.416, 23.227], [5.447, 3.494, 15.488], [1.409, 3.492, 23.279], [1.511, 6.917, 23.158], [1.064, 1.5, 21.739], [1.97, 3.539, 15.917], [10.27, 6.717, 17.618], [9.612, 6.491, 19.489], [3.849, 8.554, 17.211], [10.172, 10.596, 21.146], [3.814, 8.536, 21.196], [3.803, 5.787, 17.124], [2.294, 4.91, 19.561], [6.098, 0.803, 23.485], [7.976, 8.766, 19.148], [6.68, 3.354, 19.42], [1.092, 1.766, 17.774], [9.119, 8.37, 17.419], [2.904, 8.67, 19.22], [3.826, 3.64, 16.582], [1.399, 3.173, 19.995], [7.846, 5.06, 22.592], [9.234, 10.593, 19.195], [6.377, 1.685, 21.18], [1.892, 7.033, 20.015], [4.063, 10.442, 19.159], [6.608, 3.498, 23.075], [9.239, 6.792, 22.605], [3.764, 1.687, 21.231], [3.965, 6.774, 23.116], [2.671, 1.6, 18.989], [2.64, 1.882, 22.878], [3.556, 3.542, 18.67], [3.804, 6.194, 12.26], [3.322, 8.0, 14.393], [3.213, 5.564, 14.666], [7.297, 8.916, 14.863], [0.21, 10.172, 17.332], [9.002, 2.85, 18.38], [3.366, 10.455, 14.305], [7.535, 2.094, 15.732], [0.917, 4.647, 14.136], [6.892, 4.654, 13.902], [0.722, 6.534, 15.665], [3.763, 1.53, 17.127], [6.05, 1.123, 11.469], [6.45, 8.728, 17.659], [9.638, 5.806, 11.102], [5.044, 5.824, 10.037], [0.47, 6.973, 12.598]]}, "notes_on_the_results": {"known_limit": "Where our DFT code holds a lanthanide's 4f shell in the core, it uses pslibrary's PAW files with an added f projector. That projector was set by agreement with VASP, so a repeat in VASP isn't wholly independent. "}, "run_times": ["melt and quench of 2 cells with the learned potential PET-MAD, 64 runs (161 atoms): 2,069 to 5,123 s each on 4 vCPUs (AMD EPYC, Intel Xeon).", "r²SCAN relaxation in our DFT code, 127 runs (161 atoms): 134 to 1,292 s each on 16 vCPUs (AMD EPYC, Intel Xeon).", "HSE06 single point in our DFT code, 4 runs (161 atoms): 418 to 782 s each on 16 vCPUs (AMD EPYC, Intel Xeon)."]}